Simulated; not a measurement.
{"formula": "CsK5I6", "space_group": "C2/m", "property": "effective masses", "method": {"name": "r²SCAN+rVV10 without spin–orbit coupling or phonons, as the bare bands' conductivity masses, averaged over each edge's carriers at 300 K", "program": "The DFT code and BoltzTraP2 26.3.1", "known_error": "In our tests against HSE06 with spin–orbit coupling, r²SCAN's mean masses were 8% off for the electrons of 12 semiconductors and 13% off for the holes of nine, which were mostly too light."}, "notes": ["A carrier's mass is the harmonic mean over directions.", "The distance to the next band is the least at one k-point, among the states within 0.1 eV of the edge.", "Spin–orbit coupling on its heavy atoms can change the masses markedly.", "The remaining notes are on the crystal's structure and ground state.", "The gap of a halide in r²SCAN+rVV10 is typically 25 to 35% too narrow, by our tests.", "With spin–orbit coupling a gap in r²SCAN+rVV10 is usually too narrow, so it needn't be nearer the real one than the gap without."], "values": {"electron_mass_mₑ": 0.35, "electron_masses_by_direction_mₑ": {"at 8° from [101]": 0.34, "across that direction": 0.35}, "electron_density_of_states_mass_mₑ": 0.34, "effective_density_of_conduction_states_at_300_K_per_cm3": 5e+18, "conduction_bottom_at": "Γ", "distance_to_the_next_conduction_band_eV": 1.25, "hole_mass_mₑ": 2.5, "hole_masses_by_direction_mₑ": {"along [101]": 2.2, "along b": 2.6, "along [10−1]": 2.8}, "hole_density_of_states_mass_mₑ": 3.3, "effective_density_of_valence_states_at_300_K_per_cm3": 1.5e+20, "valence_top_at": "Γ", "distance_to_the_next_valence_band_eV": 0.0}, "structure": {"cell": {"a": 8.737, "b": 15.12, "c": 8.725, "beta": 109.57}, "sites": [["Cs", "2a", 0, 0, 0], ["K", "2d", 0, 0.5, 0.5], ["K", "4g", 0, 0.332, 0], ["K", "4h", 0, 0.1619, 0.5], ["I", "4i", 0.2633, 0, 0.7426], ["I", "8j", 0.2385, 0.3255, 0.7406]], "relaxed_in": "r²SCAN+rVV10", "starting_structure": "a calculated one from the Alexandria database"}, "ground_state": {"method": "r²SCAN+rVV10", "program": "dft", "energy_above_hull_meV_per_atom": 16, "magnetic_order": "none"}, "run_times": {"this_property": ["r²SCAN+rVV10 single point with band energies, 6 runs (12 atoms, 3×3×3 k-mesh): from 17 s (bands at 206 k-points) to 33 s (bands at 320 k-points) on 16 vCPUs, summing to 2.4 min.", "BoltzTraP2, band interpolation and Boltzmann transport (12 atoms, 12 bands, 544 irreducible k-points): 20 s on 4 vCPUs (Intel Xeon).", "Together these used 39 vCPU-minutes."]}}